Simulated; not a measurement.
{"formula": "Cs2ReClF5", "space_group": "I4mm", "property": "electric field gradients and quadrupole couplings", "method": {"name": "r²SCAN", "program": "dft", "known_error": "In our tests on 74 crystals, none a known magnet or with a U, 83 quadrupole couplings lay typically 10% from the measured ones, but small ones can be far off, and in four salts with nearly degenerate d orbitals Fe's Mössbauer splittings were mostly 1.6 to 3 times too large."}, "notes": ["The gradients are for atoms at rest. Vzz is the tensor's principal value of largest size. A coupling is the size of eQVzz/h, for the isotope's tabulated quadrupole moment Q (Stone, IAEA, INDC(NDS)-0833, 2021). A site's number counts its element's sites in the structure's order. The gradients are calculated with harder PAW data than usual, which can change the gradients at elements other than Re by about a tenth.", "Spin–orbit coupling is left out, which can move the gradients at and beside Re. In our tests it moved some heavy elements' by next to nothing, and Bi's in Bi₂Se₃ by over half.", "The gradients are those of the magnetic state, whose order, uneven filling of the orbitals or slight distortion can give a site a gradient or an asymmetry that the structure's symmetry forbids. Where it makes a site's atoms differ, the largest is given. An NQR line leaves out the hyperfine field of that order, which would split it.", "The remaining notes are on the crystal's structure and ground state.", "With spin–orbit coupling a gap in r²SCAN is usually too narrow, so it needn't be nearer the real one than the gap without.", "The magnetic orders were compared without spin–orbit coupling, which is strong on Re, and can change which is lowest.", "r²SCAN can choose the wrong magnetic order, or give one to a crystal that really has none."], "caution": "The crystal's structure or ground state is in some doubt; see the notes after the results.", "structure": {"cell": {"a": 6.872, "c": 8.625}, "sites": [["Cs", "4b", 0, 0.5, 0], ["Re", "2a", 0, 0, 0.2428], ["Cl", "2a", 0, 0, 0.9689], ["F", "2a", 0, 0, 0.4688], ["F", "8c", 0.202, 0.202, 0.2479]], "relaxed_in": "r²SCAN", "starting_structure": "a calculated one from the Alexandria database"}, "values": {"sites": {"Cs": {"Vzz_1e21_V_per_m2": -5.3, "asymmetry": 0.68, "isotope": "133Cs", "quadrupole_coupling_size_MHz": 0.439, "highest_NQR_line_MHz": 0.09}, "Re": {"Vzz_1e21_V_per_m2": 4.56, "asymmetry": 0.0, "Vzz_axis": "along c (towards a neighbouring F)", "isotope": "187Re", "quadrupole_coupling_size_MHz": 214, "highest_NQR_line_MHz": 64.2}, "Cl": {"Vzz_1e21_V_per_m2": 12.6, "asymmetry": 0.0, "isotope": "35Cl", "quadrupole_coupling_size_MHz": 25.0, "highest_NQR_line_MHz": 12.5}, "F1": {"Vzz_1e21_V_per_m2": 10.6, "asymmetry": 0.0}, "F2": {"Vzz_1e21_V_per_m2": 9.94, "asymmetry": 0.07}}}, "ground_state": {"method": "r²SCAN", "program": "dft", "energy_above_hull_meV_per_atom": 25, "magnetic_order": "antiferromagnetic"}, "notes_on_the_results": {"notes": ["By Löwdin's projections, Re's d orbitals hold 4.80 electrons, and dxy + dx²−y² − (dxz + dyz)/2 − dz² is −0.07, with z along the axis of Vzz. These counts move charge from anions to cations, so they compare only between sites with like neighbours, and to about 0.03 electron. A positive imbalance makes Vzz more positive, but uneven p orbitals, which aren't counted, often outweigh it.", "The remaining notes are on the crystal's structure and ground state.", "Without a U, the gap in r²SCAN of a compound with moments on an open d shell can be several times too narrow."]}, "run_times": {"this_property": ["r²SCAN single point with electric field gradients (18 atoms, 96 k-points, spin-polarised, 800 eV cutoff): 50 s on 16 vCPUs (Intel Xeon).", "r²SCAN single point (18 atoms, 96 k-points, spin-polarised): 13 s on 16 vCPUs (AMD EPYC).", "Together these used 17 vCPU-minutes."]}}